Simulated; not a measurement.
{"series": "Core levels after adsorption of Ti(OMe)4 on hydroxylated amorphous oxides", "what_changes": "the oxide", "about": "These values are gathered from the members' own records, and the series may have further members that aren't given here. A pair of members is compared in the methods that have both. The methods disagree on it if two put it in opposite orders, each by more than any stated margin, and it's otherwise too close to tell if one is within that margin. Signs are counted likewise. A percentage is null where the mean size is within the margin. Agreement between methods doesn't show that they're right.", "quantities": [{"quantity": "Ti 2p3/2 binding energy from the clean face's vacuum level, in eV", "methods_and_checks": ["Plane-wave PAW DFT in VASP 6.6.1, as the difference of total energies with and without a core hole, corrected on a surface for the hole's periodic images. Each functional takes the same structure, which r²SCAN+rVV10 in our DFT code relaxed, mostly from a learned potential's proposal. Each element's binding energies are tied to one measured line, so the functionals' agreement on their size shows little, and it's their changes between members that test them. The runs have a frozen core, and on our test molecules r²SCAN's 2p shifts of Al, Si, P and S were on average 6 to 7% larger than all-electron PySCF's, by up to 0.6 eV, and some metals' were off by as large a share or more. A small shift whose initial- and final-state parts nearly cancel can be off by a larger one. A member with unlike atoms of an element gives the sort that its note names. Unless the quantity names an element, that atom can be of another element from one member to the next, as the one that binds comes first. Outside metals each face has its own zero, its vacuum level, so a change of binding energy between faces includes that of their potentials, and spectra wouldn't show it as it stands. Members can differ in their site and coverage, and their own records have the known errors."], "members": [{"member": "amorphous Al₂O₃ with 7.2 OH per nm²", "note": "2p3/2 of Ti in Ti(OMe)4, bonded to 4 O, and to O of the surface; its own record has a doubt; its sort is unchecked against measurements. Its energy was slow to settle, probably as electrons drifted into a level that the hole pulls down, so every functional's value may include some or all of that transfer. Its values, but for PBEsol's, are from a second start, which stops sooner, with less transfer of electrons, and where a transfer is real the first may be the better.", "HSE06": 463.24, "PBEsol": 462.6}, {"member": "amorphous SiO₂ with 4.1 OH per nm²", "note": "2p3/2 of Ti in Ti(OMe)4, bonded to 4 O, and to O of the surface; its sort is unchecked against measurements", "r²SCAN": 463.3, "HSE06": 463.49, "PBEsol": 462.9}, {"member": "amorphous HfO₂ with 6.7 OH per nm²", "note": "2p3/2 of Ti in Ti(OMe)4, bonded to 4 O, and to 2 O of the surface; its own record has a doubt; its sort is unchecked against measurements. Its energy was slow to settle, probably as electrons drifted into a level that the hole pulls down, so every functional's value may include some or all of that transfer.", "HSE06": 462.64, "PBEsol": 461.9}]}, {"quantity": "shift from free Ti(OMe)4's Ti bonded to 4 O, in eV", "methods_and_checks": ["Plane-wave PAW DFT in VASP 6.6.1, as the difference of total energies with and without a core hole, corrected on a surface for the hole's periodic images. Each functional takes the same structure, which r²SCAN+rVV10 in our DFT code relaxed, mostly from a learned potential's proposal. Each element's binding energies are tied to one measured line, so the functionals' agreement on their size shows little, and it's their changes between members that test them. The runs have a frozen core, and on our test molecules r²SCAN's 2p shifts of Al, Si, P and S were on average 6 to 7% larger than all-electron PySCF's, by up to 0.6 eV, and some metals' were off by as large a share or more. A small shift whose initial- and final-state parts nearly cancel can be off by a larger one. A member with unlike atoms of an element gives the sort that its note names. Unless the quantity names an element, that atom can be of another element from one member to the next, as the one that binds comes first. Outside metals each face has its own zero, its vacuum level, so a change of binding energy between faces includes that of their potentials, and spectra wouldn't show it as it stands. Members can differ in their site and coverage, and their own records have the known errors."], "members": [{"member": "amorphous Al₂O₃ with 7.2 OH per nm²", "note": "2p3/2 of Ti in Ti(OMe)4, bonded to 4 O, and to O of the surface; counted from free Ti(OMe)4's Ti bonded to 4 O; its own record has a doubt; its sort is unchecked against measurements. Its energy was slow to settle, probably as electrons drifted into a level that the hole pulls down, so every functional's value may include some or all of that transfer. Its values, but for PBEsol's, are from a second start, which stops sooner, with less transfer of electrons, and where a transfer is real the first may be the better.", "HSE06": 0.42, "PBEsol": 0.29}, {"member": "amorphous SiO₂ with 4.1 OH per nm²", "note": "2p3/2 of Ti in Ti(OMe)4, bonded to 4 O, and to O of the surface; counted from free Ti(OMe)4's Ti bonded to 4 O; its sort is unchecked against measurements", "r²SCAN": 0.65, "HSE06": 0.67, "PBEsol": 0.59}, {"member": "amorphous HfO₂ with 6.7 OH per nm²", "note": "2p3/2 of Ti in Ti(OMe)4, bonded to 4 O, and to 2 O of the surface; counted from free Ti(OMe)4's Ti bonded to 4 O; its own record has a doubt; its sort is unchecked against measurements. Its energy was slow to settle, probably as electrons drifted into a level that the hole pulls down, so every functional's value may include some or all of that transfer.", "HSE06": -0.18, "PBEsol": -0.41}]}, {"quantity": "O 1s binding energy from the clean face's vacuum level, in eV", "methods_and_checks": ["Plane-wave PAW DFT in VASP 6.6.1, as the difference of total energies with and without a core hole, corrected on a surface for the hole's periodic images. Each functional takes the same structure, which r²SCAN+rVV10 in our DFT code relaxed, mostly from a learned potential's proposal. Each element's binding energies are tied to one measured line, so the functionals' agreement on their size shows little, and it's their changes between members that test them. The runs have a frozen core, and on our test molecules r²SCAN's 2p shifts of Al, Si, P and S were on average 6 to 7% larger than all-electron PySCF's, by up to 0.6 eV, and some metals' were off by as large a share or more. A small shift whose initial- and final-state parts nearly cancel can be off by a larger one. A member with unlike atoms of an element gives the sort that its note names. Unless the quantity names an element, that atom can be of another element from one member to the next, as the one that binds comes first. Outside metals each face has its own zero, its vacuum level, so a change of binding energy between faces includes that of their potentials, and spectra wouldn't show it as it stands. Members can differ in their site and coverage, and their own records have the known errors."], "members": [{"member": "amorphous Al₂O₃ with 7.2 OH per nm²", "note": "1s of O in Ti(OMe)4, bonded to C and Ti, and to Al of the surface; its sort is unchecked against measurements", "r²SCAN": 537.6, "HSE06": 537.64, "PBEsol": 537.63}, {"member": "amorphous SiO₂ with 4.1 OH per nm²", "note": "1s of O in Ti(OMe)4, bonded to C and Ti, and to Si of the surface; its sort is unchecked against measurements", "r²SCAN": 538.45, "HSE06": 538.49, "PBEsol": 538.5}, {"member": "amorphous HfO₂ with 6.7 OH per nm²", "note": "1s of O in Ti(OMe)4, bonded to C and Ti, and to Hf of the surface; its sort is unchecked against measurements", "r²SCAN": 536.02, "HSE06": 536.06, "PBEsol": 536.1}], "agreement": {"margin": 0.1, "all methods": {"on_each_member's_sign": {"agree": 3, "disagree": 0}, "on_each_pair's_order": {"agree": 3, "disagree": 0}}, "HSE06 against r²SCAN": {"on_each_member's_sign": {"agree": 3, "disagree": 0}, "on_each_pair's_order": {"agree": 3, "disagree": 0}, "mean_difference": 0.04, "mean_absolute_difference_as_percent_of_the_mean_size": 0.0, "mean_absolute_difference_in_changes_between_members_as_percent_of_their_mean_size": 0.0}, "PBEsol against r²SCAN": {"on_each_member's_sign": {"agree": 3, "disagree": 0}, "on_each_pair's_order": {"agree": 3, "disagree": 0}, "mean_difference": 0.0533, "mean_absolute_difference_as_percent_of_the_mean_size": 0.0, "mean_absolute_difference_in_changes_between_members_as_percent_of_their_mean_size": 2.1}}}, {"quantity": "shift from free Ti(OMe)4's O bonded to C and Ti, in eV", "methods_and_checks": ["Plane-wave PAW DFT in VASP 6.6.1, as the difference of total energies with and without a core hole, corrected on a surface for the hole's periodic images. Each functional takes the same structure, which r²SCAN+rVV10 in our DFT code relaxed, mostly from a learned potential's proposal. Each element's binding energies are tied to one measured line, so the functionals' agreement on their size shows little, and it's their changes between members that test them. The runs have a frozen core, and on our test molecules r²SCAN's 2p shifts of Al, Si, P and S were on average 6 to 7% larger than all-electron PySCF's, by up to 0.6 eV, and some metals' were off by as large a share or more. A small shift whose initial- and final-state parts nearly cancel can be off by a larger one. A member with unlike atoms of an element gives the sort that its note names. Unless the quantity names an element, that atom can be of another element from one member to the next, as the one that binds comes first. Outside metals each face has its own zero, its vacuum level, so a change of binding energy between faces includes that of their potentials, and spectra wouldn't show it as it stands. Members can differ in their site and coverage, and their own records have the known errors."], "members": [{"member": "amorphous Al₂O₃ with 7.2 OH per nm²", "note": "1s of O in Ti(OMe)4, bonded to C and Ti, and to Al of the surface; counted from free Ti(OMe)4's O bonded to C and Ti; its sort is unchecked against measurements", "r²SCAN": 0.7, "HSE06": 0.73, "PBEsol": 0.63}, {"member": "amorphous SiO₂ with 4.1 OH per nm²", "note": "1s of O in Ti(OMe)4, bonded to C and Ti, and to Si of the surface; counted from free Ti(OMe)4's O bonded to C and Ti; its sort is unchecked against measurements", "r²SCAN": 1.55, "HSE06": 1.58, "PBEsol": 1.5}, {"member": "amorphous HfO₂ with 6.7 OH per nm²", "note": "1s of O in Ti(OMe)4, bonded to C and Ti, and to Hf of the surface; counted from free Ti(OMe)4's O bonded to C and Ti; its sort is unchecked against measurements", "r²SCAN": -0.88, "HSE06": -0.86, "PBEsol": -0.9}], "agreement": {"margin": 0.1, "all methods": {"on_each_member's_sign": {"agree": 3, "disagree": 0}, "on_each_pair's_order": {"agree": 3, "disagree": 0}}, "HSE06 against r²SCAN": {"on_each_member's_sign": {"agree": 3, "disagree": 0}, "on_each_pair's_order": {"agree": 3, "disagree": 0}, "mean_difference": 0.0267, "mean_absolute_difference_as_percent_of_the_mean_size": 2.6, "mean_absolute_difference_in_changes_between_members_as_percent_of_their_mean_size": 0.4}, "PBEsol against r²SCAN": {"on_each_member's_sign": {"agree": 3, "disagree": 0}, "on_each_pair's_order": {"agree": 3, "disagree": 0}, "mean_difference": -0.0467, "mean_absolute_difference_as_percent_of_the_mean_size": 4.5, "mean_absolute_difference_in_changes_between_members_as_percent_of_their_mean_size": 2.1}}}, {"quantity": "C 1s binding energy from the clean face's vacuum level, in eV", "methods_and_checks": ["Plane-wave PAW DFT in VASP 6.6.1, as the difference of total energies with and without a core hole, corrected on a surface for the hole's periodic images. Each functional takes the same structure, which r²SCAN+rVV10 in our DFT code relaxed, mostly from a learned potential's proposal. Each element's binding energies are tied to one measured line, so the functionals' agreement on their size shows little, and it's their changes between members that test them. The runs have a frozen core, and on our test molecules r²SCAN's 2p shifts of Al, Si, P and S were on average 6 to 7% larger than all-electron PySCF's, by up to 0.6 eV, and some metals' were off by as large a share or more. A small shift whose initial- and final-state parts nearly cancel can be off by a larger one. A member with unlike atoms of an element gives the sort that its note names. Unless the quantity names an element, that atom can be of another element from one member to the next, as the one that binds comes first. Outside metals each face has its own zero, its vacuum level, so a change of binding energy between faces includes that of their potentials, and spectra wouldn't show it as it stands. Members can differ in their site and coverage, and their own records have the known errors."], "members": [{"member": "amorphous Al₂O₃ with 7.2 OH per nm²", "note": "1s of C in Ti(OMe)4, bonded to 3 H and O; its sort is unchecked against measurements", "r²SCAN": 291.87, "HSE06": 291.9, "PBEsol": 291.77}, {"member": "amorphous SiO₂ with 4.1 OH per nm²", "note": "1s of C in Ti(OMe)4, bonded to 3 H and O; its sort is unchecked against measurements", "r²SCAN": 292.11, "HSE06": 292.17, "PBEsol": 292.0}, {"member": "amorphous HfO₂ with 6.7 OH per nm²", "note": "1s of C in Ti(OMe)4, bonded to 3 H and O; its sort is unchecked against measurements", "r²SCAN": 290.62, "HSE06": 290.66, "PBEsol": 290.5}], "agreement": {"margin": 0.1, "all methods": {"on_each_member's_sign": {"agree": 3, "disagree": 0}, "on_each_pair's_order": {"agree": 3, "disagree": 0}}, "HSE06 against r²SCAN": {"on_each_member's_sign": {"agree": 3, "disagree": 0}, "on_each_pair's_order": {"agree": 3, "disagree": 0}, "mean_difference": 0.0433, "mean_absolute_difference_as_percent_of_the_mean_size": 0.0, "mean_absolute_difference_in_changes_between_members_as_percent_of_their_mean_size": 2.0}, "PBEsol against r²SCAN": {"on_each_member's_sign": {"agree": 3, "disagree": 0}, "on_each_pair's_order": {"agree": 3, "disagree": 0}, "mean_difference": -0.11, "mean_absolute_difference_as_percent_of_the_mean_size": 0.0, "mean_absolute_difference_in_changes_between_members_as_percent_of_their_mean_size": 1.3}}}, {"quantity": "shift from free Ti(OMe)4's C bonded to 3 H and O, in eV", "methods_and_checks": ["Plane-wave PAW DFT in VASP 6.6.1, as the difference of total energies with and without a core hole, corrected on a surface for the hole's periodic images. Each functional takes the same structure, which r²SCAN+rVV10 in our DFT code relaxed, mostly from a learned potential's proposal. Each element's binding energies are tied to one measured line, so the functionals' agreement on their size shows little, and it's their changes between members that test them. The runs have a frozen core, and on our test molecules r²SCAN's 2p shifts of Al, Si, P and S were on average 6 to 7% larger than all-electron PySCF's, by up to 0.6 eV, and some metals' were off by as large a share or more. A small shift whose initial- and final-state parts nearly cancel can be off by a larger one. A member with unlike atoms of an element gives the sort that its note names. Unless the quantity names an element, that atom can be of another element from one member to the next, as the one that binds comes first. Outside metals each face has its own zero, its vacuum level, so a change of binding energy between faces includes that of their potentials, and spectra wouldn't show it as it stands. Members can differ in their site and coverage, and their own records have the known errors."], "members": [{"member": "amorphous Al₂O₃ with 7.2 OH per nm²", "note": "1s of C in Ti(OMe)4, bonded to 3 H and O; counted from free Ti(OMe)4's C bonded to 3 H and O; its sort is unchecked against measurements", "r²SCAN": -0.08, "HSE06": -0.09, "PBEsol": -0.12}, {"member": "amorphous SiO₂ with 4.1 OH per nm²", "note": "1s of C in Ti(OMe)4, bonded to 3 H and O; counted from free Ti(OMe)4's C bonded to 3 H and O; its sort is unchecked against measurements", "r²SCAN": 0.16, "HSE06": 0.18, "PBEsol": 0.11}, {"member": "amorphous HfO₂ with 6.7 OH per nm²", "note": "1s of C in Ti(OMe)4, bonded to 3 H and O; counted from free Ti(OMe)4's C bonded to 3 H and O; its sort is unchecked against measurements", "r²SCAN": -1.33, "HSE06": -1.33, "PBEsol": -1.4}], "agreement": {"margin": 0.1, "all methods": {"on_each_member's_sign": {"agree": 2, "disagree": 0, "too_close_to_tell": 1}, "on_each_pair's_order": {"agree": 3, "disagree": 0}}, "HSE06 against r²SCAN": {"on_each_member's_sign": {"agree": 2, "disagree": 0, "too_close_to_tell": 1}, "on_each_pair's_order": {"agree": 3, "disagree": 0}, "mean_difference": 0.00333, "mean_absolute_difference_as_percent_of_the_mean_size": 1.9, "mean_absolute_difference_in_changes_between_members_as_percent_of_their_mean_size": 2.0}, "PBEsol against r²SCAN": {"on_each_member's_sign": {"agree": 2, "disagree": 0, "too_close_to_tell": 1}, "on_each_pair's_order": {"agree": 3, "disagree": 0}, "mean_difference": -0.0533, "mean_absolute_difference_as_percent_of_the_mean_size": 10.2, "mean_absolute_difference_in_changes_between_members_as_percent_of_their_mean_size": 2.0}}}, {"quantity": "shift from the substrate's own line, of a surface atom that the species has changed, in eV", "methods_and_checks": ["Plane-wave PAW DFT in VASP 6.6.1, as the difference of total energies with and without a core hole, corrected on a surface for the hole's periodic images. Each functional takes the same structure, which r²SCAN+rVV10 in our DFT code relaxed, mostly from a learned potential's proposal. Each element's binding energies are tied to one measured line, so the functionals' agreement on their size shows little, and it's their changes between members that test them. The runs have a frozen core, and on our test molecules r²SCAN's 2p shifts of Al, Si, P and S were on average 6 to 7% larger than all-electron PySCF's, by up to 0.6 eV, and some metals' were off by as large a share or more. A small shift whose initial- and final-state parts nearly cancel can be off by a larger one. A member with unlike atoms of an element gives the sort that its note names. Unless the quantity names an element, that atom can be of another element from one member to the next, as the one that binds comes first. Outside metals each face has its own zero, its vacuum level, so a change of binding energy between faces includes that of their potentials, and spectra wouldn't show it as it stands. Members can differ in their site and coverage, and their own records have the known errors."], "members": [{"member": "amorphous Al₂O₃ with 7.2 OH per nm²", "note": "1s of surface O bonded to 3 Al, and to Ti of the species; its sort is unchecked against measurements", "r²SCAN": 0.74, "HSE06": 0.8, "PBEsol": 0.71}, {"member": "amorphous SiO₂ with 4.1 OH per nm²", "note": "2p3/2 of surface Si bonded to 4 O, and to O of the species; its sort is unchecked against measurements", "r²SCAN": 0.19, "HSE06": 0.22, "PBEsol": 0.17}, {"member": "amorphous HfO₂ with 6.7 OH per nm²", "note": "4f7/2 of surface Hf bonded to 6 O, and to O of the species; its sort is unchecked against measurements", "r²SCAN": -0.02, "HSE06": -0.01, "PBEsol": -0.04}], "agreement": {"margin": 0.1, "all methods": {"on_each_member's_sign": {"agree": 2, "disagree": 0, "too_close_to_tell": 1}, "on_each_pair's_order": {"agree": 3, "disagree": 0}}, "HSE06 against r²SCAN": {"on_each_member's_sign": {"agree": 2, "disagree": 0, "too_close_to_tell": 1}, "on_each_pair's_order": {"agree": 3, "disagree": 0}, "mean_difference": 0.0333, "mean_absolute_difference_as_percent_of_the_mean_size": 10.5, "mean_absolute_difference_in_changes_between_members_as_percent_of_their_mean_size": 6.6}, "PBEsol against r²SCAN": {"on_each_member's_sign": {"agree": 2, "disagree": 0, "too_close_to_tell": 1}, "on_each_pair's_order": {"agree": 3, "disagree": 0}, "mean_difference": -0.0233, "mean_absolute_difference_as_percent_of_the_mean_size": 7.4, "mean_absolute_difference_in_changes_between_members_as_percent_of_their_mean_size": 1.3}}}]}